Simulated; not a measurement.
{"material": "amorphous Ta₆₁Al₃₉ oxide", "family": "amorphous high-κ oxides", "design": {"base": "Ta", "second": "Al", "second_percent": 39, "third": null, "third_percent": 0, "fourth": null, "fourth_percent": 0, "nitrogen": 0}, "nominal_atomic_percent": {"Al": 12.54, "O": 67.85, "Ta": 19.61}, "method": "One cell of this glass, which learned potentials quenched from the melt and DFT then relaxed. One cell's values scatter about the glass's. Springs kept the hot anions from pairing. So fast a quench leaves more disorder than a real glass has, and the composition may really crystallise or unmix. VASP then calculated the cells in r²SCAN+rVV10 at one k-point, without spin. A cell counts as relaxed if no force is over 0.15 eV/Å. A learned potential proposes how the ions follow a strain or a field, and directions in which it slides are pinned. That can leave one cell's modulus a fifth too high. The moduli are Voigt's averages, an upper bound. Neighbours are counted within 1.32 times the cation's usual distance to its three nearest anions, and their means are over the cations. The mean bond length averages each kind of bond's median. The formation energy is from the elements' crystals and molecules, whose runs had their own cutoff and k-meshes, with no correction. The electrons' responses are plain r²SCAN's. The spectrum is of independent electrons on a finer mesh, with the empty bands raised by HSE06's shift. Tauc's line is fitted where α is 30,000 to 200,000 per cm, and no gap is given where it ends well below the cells' lowest transitions. The index is at 633 nm, from ε∞ in a finite field, with that spectrum's dispersion.", "check_against_measurements": {"summary": "Against measurements on dense films and bulk glasses of oxides and oxynitrides, this method's mean error, and its root-mean-square error in a change, were: density 1% low and 5% (45 cases); Young's modulus 18% low and 21% (29 cases); index 1% high and 3% (34 cases); dielectric constant κ 3% low and 37% (76 cases); Tauc gap 13% low and 23% (31 cases, and 1 with no value). Over amorphous materials of all sorts, they were 1% high and 2% for 50 bond lengths, and 1% high and 13% for 53 coordination numbers. No formation energy or thermal conductivity was compared.", "properties": {"density": {"bar": "met", "least_change_taken_as_resolved": "12%"}, "Young's modulus": {"bar": "missed, with an error in a change of 21% (23% among films), against a bar of 11% and 64% for predicting no change", "least_change_taken_as_resolved": "26%"}, "refractive index": {"bar": "missed, with an error in a change of 4.1% among films, against a bar of 3.5% and 19% for predicting no change", "least_change_taken_as_resolved": "7%"}, "dielectric constant κ": {"bar": "missed, with an error in a change of 37% (45% among films), against a bar of 15% and 90% for predicting no change", "least_change_taken_as_resolved": "57%"}, "Tauc gap": {"bar": "missed, with an error in a change of 23%, against a bar of 9% and 39% for predicting no change", "least_change_taken_as_resolved": "26%"}, "mean bond length": {"bar": "missed, with an error in a change of 2.7% among films, against a bar of 2% and 22% for predicting no change", "least_change_taken_as_resolved": "4%"}, "mean coordination number": {"bar": "missed, with an error in a change of 13% (15% among films), against a bar of 10% and 69% for predicting no change", "least_change_taken_as_resolved": "17%"}}}, "atoms_in_the_cell": {"Al": 13, "O": 67, "Ta": 19}, "density_g_per_cm3": 6.357, "youngs_modulus_gpa": 106.091, "mean_coordination": 5.281, "mean_bond_length_angstrom": 1.917, "formation_energy_ev_per_atom": -3.087, "static_dielectric_constant": 12.759, "refractive_index": 1.938, "tauc_gap_ev": 4.752, "bulk_modulus_gpa": 75.448, "shear_modulus_gpa": 41.912, "electronic_dielectric_constant": 3.635, "hse06_gap_between_levels_at_gamma_ev": 4.738, "failures": [], "structure_from_the_learned_potential": {"cubic_cell_side_angstrom": 10.872, "positions_angstrom": {"Al": [[7.512, 3.501, 3.737], [8.18, 4.802, 8.208], [1.16, 6.519, 4.371], [10.577, 9.93, 2.316], [5.645, 5.959, 9.753], [3.482, 6.86, 2.406], [5.232, 2.426, 2.008], [4.822, 9.068, 5.33], [2.548, 1.768, 7.068], [3.578, 4.172, 0.297], [9.947, 8.153, 5.685], [10.347, 2.615, 7.634], [9.074, 3.509, 1.276]], "O": [[1.059, 2.923, 3.206], [8.664, 5.187, 6.584], [6.08, 1.223, 1.153], [4.805, 2.45, 6.511], [6.349, 3.801, 2.299], [0.83, 5.112, 5.349], [2.874, 6.506, 3.995], [5.815, 10.574, 5.689], [3.63, 3.089, 1.747], [6.371, 2.047, 8.458], [4.949, 1.735, 3.638], [10.072, 7.494, 7.368], [3.17, 8.107, 8.97], [5.048, 6.171, 2.897], [7.726, 10.871, 3.298], [5.733, 8.81, 3.824], [2.753, 5.774, 1.199], [0.01, 9.29, 9.297], [2.359, 6.319, 7.239], [8.335, 5.161, 1.37], [4.397, 9.049, 7.102], [3.225, 9.552, 4.651], [6.474, 7.066, 0.2], [2.857, 10.48, 10.43], [1.852, 10.034, 7.23], [10.082, 2.823, 5.918], [2.799, 0.622, 2.438], [9.004, 4.554, 3.671], [5.197, 5.058, 0.399], [0.827, 6.367, 9.653], [10.381, 9.921, 6.267], [8.413, 8.475, 9.55], [4.001, 5.455, 9.05], [9.525, 8.519, 2.654], [5.402, 9.78, 9.666], [8.907, 5.907, 9.312], [3.494, 3.884, 4.433], [4.74, 7.233, 5.656], [1.07, 9.269, 1.445], [8.329, 8.674, 5.119], [0.576, 6.139, 2.627], [8.421, 2.39, 2.498], [2.317, 1.286, 5.327], [4.346, 3.068, 9.908], [10.676, 4.089, 0.917], [7.539, 7.023, 2.784], [4.739, 5.097, 6.778], [0.896, 8.171, 5.114], [8.385, 2.4, 0.061], [3.722, 8.457, 1.724], [0.316, 4.19, 7.934], [0.495, 10.525, 3.768], [9.703, 0.147, 1.316], [3.624, 0.788, 8.036], [8.869, 3.204, 8.481], [0.888, 1.493, 7.818], [2.858, 3.428, 7.711], [9.921, 6.707, 4.499], [5.797, 7.269, 8.596], [7.204, 9.43, 1.361], [6.494, 4.652, 8.789], [1.963, 4.274, 10.343], [10.202, 6.865, 0.672], [7.422, 2.292, 5.037], [7.699, 0.018, 10.294], [6.308, 4.663, 4.603], [9.402, 0.852, 8.205]], "Ta": [[4.91, 3.51, 8.218], [2.735, 9.989, 1.335], [7.898, 0.696, 1.517], [1.886, 4.967, 8.452], [6.89, 8.935, 10.453], [2.646, 2.337, 3.546], [9.486, 6.574, 2.535], [3.745, 9.928, 8.735], [6.463, 5.688, 1.713], [7.502, 8.975, 3.502], [4.624, 5.35, 4.865], [5.798, 1.473, 5.279], [0.862, 5.574, 0.646], [9.928, 4.578, 5.366], [7.952, 1.607, 9.261], [10.009, 7.386, 9.195], [4.169, 7.082, 7.584], [1.561, 10.019, 5.202], [0.095, 10.499, 7.924]]}}, "structure_relaxed_by_dft": {"cubic_cell_side_angstrom": 10.828, "positions_angstrom": {"Al": [[7.508, 3.474, 3.716], [8.15, 4.781, 8.18], [1.157, 6.503, 4.365], [10.528, 9.891, 2.309], [5.644, 5.93, 9.742], [3.479, 6.87, 2.381], [5.196, 2.384, 2.0], [4.801, 9.042, 5.309], [2.547, 1.787, 7.021], [3.574, 4.15, 0.286], [9.905, 8.119, 5.682], [10.303, 2.586, 7.604], [9.052, 3.471, 1.261]], "O": [[1.02, 2.968, 3.2], [8.619, 5.153, 6.554], [6.034, 1.177, 1.143], [4.744, 2.445, 6.443], [6.324, 3.74, 2.28], [0.868, 5.092, 5.353], [2.87, 6.529, 3.976], [5.823, 10.511, 5.671], [3.605, 3.077, 1.74], [6.347, 2.036, 8.34], [4.909, 1.701, 3.624], [10.061, 7.446, 7.35], [3.13, 8.082, 8.936], [5.017, 6.154, 2.887], [7.679, 0.001, 3.294], [5.68, 8.765, 3.787], [2.765, 5.75, 1.191], [0.021, 9.24, 9.305], [2.381, 6.306, 7.184], [8.326, 5.126, 1.379], [4.39, 9.041, 7.092], [3.209, 9.537, 4.626], [6.472, 7.005, 0.246], [2.696, 10.459, 10.34], [1.869, 10.013, 7.208], [10.056, 2.78, 5.88], [2.742, 0.639, 2.411], [8.994, 4.531, 3.66], [5.187, 5.016, 0.404], [0.848, 6.341, 9.613], [10.336, 9.881, 6.276], [8.365, 8.424, 9.491], [3.992, 5.452, 9.021], [9.479, 8.488, 2.661], [5.3, 9.767, 9.698], [8.888, 5.855, 9.3], [3.491, 3.887, 4.397], [4.751, 7.226, 5.652], [1.077, 9.193, 1.49], [8.283, 8.62, 5.118], [0.587, 6.087, 2.619], [8.396, 2.356, 2.48], [2.288, 1.298, 5.295], [4.337, 3.044, 9.864], [10.646, 4.037, 0.876], [7.518, 6.974, 2.805], [4.758, 5.086, 6.759], [0.892, 8.157, 5.096], [8.323, 2.379, 0.052], [3.743, 8.442, 1.655], [0.299, 4.176, 7.884], [0.443, 10.517, 3.766], [9.665, 0.124, 1.262], [3.626, 0.835, 8.01], [8.829, 3.182, 8.443], [0.904, 1.496, 7.791], [2.855, 3.439, 7.663], [9.914, 6.668, 4.496], [5.789, 7.306, 8.655], [7.186, 9.359, 1.347], [6.472, 4.64, 8.763], [1.972, 4.243, 10.284], [10.185, 6.846, 0.676], [7.397, 2.304, 5.039], [7.626, 10.813, 10.214], [6.309, 4.678, 4.536], [9.382, 0.846, 8.182]], "Ta": [[4.891, 3.486, 8.168], [2.712, 9.962, 1.302], [7.856, 0.656, 1.487], [1.868, 4.965, 8.406], [6.821, 8.866, 10.383], [2.611, 2.354, 3.517], [9.459, 6.541, 2.527], [3.683, 9.927, 8.705], [6.444, 5.631, 1.744], [7.459, 8.931, 3.492], [4.616, 5.358, 4.844], [5.785, 1.456, 5.255], [0.879, 5.531, 0.646], [9.921, 4.55, 5.358], [7.906, 1.589, 9.208], [9.973, 7.355, 9.181], [4.162, 7.081, 7.582], [1.542, 10.009, 5.182], [0.108, 10.457, 7.932]]}}, "run_times": ["melt and quench on the learned potential PET-MAD-S 1.6, 2 runs (100 atoms): 3,016 to 3,262 s each on 4 vCPUs (Intel Xeon).", "r²SCAN+rVV10 relaxation in VASP, 6 runs (99 to 100 atoms): 452 to 1,329 s each on 16 vCPUs (AMD EPYC, Intel Xeon).", "r²SCAN response to a field in VASP, 4 runs (99 to 100 atoms): 1,564 to 2,520 s each on 16 vCPUs (AMD EPYC).", "r²SCAN+rVV10 force constants in VASP, 4 runs (99 to 100 atoms): 683 to 881 s each on 16 vCPUs (AMD EPYC).", "r²SCAN+rVV10 elastic constants in VASP, 6 runs (99 to 100 atoms): 867 to 1,832 s each on 16 vCPUs (AMD EPYC, Intel Xeon).", "HSE06 levels in VASP, 4 runs (99 to 100 atoms): 171 to 241 s each on 16 vCPUs (AMD EPYC).", "r²SCAN optical spectrum in VASP, 4 runs (99 to 100 atoms): 556 to 1,063 s each on 16 vCPUs (AMD EPYC, Intel Xeon).", "melt and quench on the learned potential PET-MAD-S 1.6 (with VASP's single points, to correct its pressure), 4 runs (99 to 100 atoms): 3,087 to 6,760 s each on 4 vCPUs (AMD EPYC, Intel Xeon).", "r²SCAN response to a field in VASP (again, by damped steps, as the Born charges had missed their sum rule), 2 runs (99 to 100 atoms): 4,012 to 4,530 s each on 16 vCPUs (AMD EPYC)."]}